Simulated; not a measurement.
{"formula": "ScNiCuSi2", "space_group": "I-4m2", "property": "surface energy and work function", "of": {"face": "(0 0 1)", "terminations": ["Sc, with Si at 1.15 Å beneath it as cut", "Si, with NiCu at 1.30 Å beneath it as cut"]}, "method": {"name": "r²SCAN on a slab", "program": "dft", "known_error": "In our r²SCAN tests, work functions were 0.2 eV too low on average and up to 0.7 (37 faces of 16 crystals), and five elements' mean surface energies within 21% of measurement; compounds' are untested."}, "notes": ["The slab has no spin, so any moment that Ni would take up at the face is left out.", "The surface stress is rough: in our test on one face of a metal, it went from 0.8 to 1.9 N/m with the mesh and the thickness.", "The cut breaks 27.9 Sc–Si (2.91 Å), 13.9 Sc–Cu (3.10 Å), 13.9 Sc–Ni (3.10 Å) and 7.0 Si–Si (2.30 Å) bonds per nm², for the two new faces together.", "The slab's two sides differ, so its energy and stress are their means, and any pair of numbers is in the order of the terminations.", "The slab is bare and stoichiometric. A learned potential (PET-OMat) chose its cut and starting positions, from which r²SCAN relaxed it, with its middle held. A reconstruction may have been missed, and no other thickness was tried."], "structure": {"cell": {"a": 3.789, "c": 9.799}, "sites": [["Sc", "2a", 0, 0, 0], ["Ni", "2c", 0, 0.5, 0.25], ["Cu", "2d", 0, 0.5, 0.75], ["Si", "4e", 0, 0, 0.3829]], "relaxed_in": "r²SCAN", "starting_structure": "a calculated one from the Alexandria database", "slab": {"atoms": 15, "thickness_A": 14.7, "surface_cell": {"a": 3.79, "b": 3.79, "gamma": 90.0}}}, "values": {"mean_surface_energy_J_per_m2": 1.96, "work_function_eV": [3.07, 4.57], "mean_tensile_surface_stress_averaged_over_directions_N_per_m": -0.6, "outer_atoms_move_out_from_slab_middle_A": [{"Sc": -0.45}, {"Si": -0.1}]}, "ground_state": {"method": "r²SCAN", "program": "dft", "energy_above_hull_meV_per_atom": 3, "magnetic_order": "none"}, "notes_on_the_results": {"notes": ["Another cut of this face gives 2.0 J/m², as the mean of its two sides.", "Another cut of this face gives 2.11 J/m²."]}, "run_times": {"this_property": ["The learned potential PET-OMat, first guess at the structure, which DFT may not use (5 atoms): 6 s on 4 vCPUs (Intel Xeon).", "The learned potential PET-OMat, screening and relaxations of candidate slabs, 3 runs (at most 112 atoms): from 25 s (1 face) to 2.7 min (13 faces) on 16 vCPUs (AMD EPYC), summing to 3.6 min.", "r²SCAN relaxation in a fixed cell, 6 runs (cell with vacuum): from 18 s (15 atoms, 100 k-points, 4 steps) to 2.5 min (40 atoms, 40 k-points, 5 steps) on 16 vCPUs (Intel Xeon), summing to 6.2 min.", "r²SCAN single point, 9 runs: from 26 s (10 atoms, 1,694 k-points) to 1.9 min (30 atoms, 105 k-points, cell with vacuum) on 16 vCPUs (Intel Xeon), summing to 10 min.", "r²SCAN single point, 3 runs (5 atoms): from 97 s (4,275 k-points) to 2.0 min (2,835 k-points) on 4 vCPUs (Intel Xeon), summing to 5.2 min.", "Together these used 5.7 vCPU-hours.", "These runs were for 6 cuts of its faces together."]}}